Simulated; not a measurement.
{"formula": "Zr2TaRu5B2", "space_group": "P4/mbm", "property": "orbital make-up of the electronic states", "method": {"name": "r²SCAN, with Löwdin's projections of the states", "program": "our DFT code", "known_error": "In our tests on 61 crystals, our DFT code and VASP agreed within 0.05 eV on a centre and 1 point on a share nine times in ten, but another choice of orbitals often changes a share by 10 to 60% of itself, and typically moves a centre by 0.1 eV, or by 0.3 for an early metal's d and 0.7 for a metal's p."}, "notes": ["Our DFT code projects the states on free atoms' orbitals, made orthogonal by Löwdin's method, and our own script averages over energy, so counts and shares are approximate.", "A shell's centre is the mean energy of the middle 80% of its filled states, over all its element's atoms, and its marks are the means around their 10% and 90% points. Its count includes its share of the bonds, so a formally empty shell has one too.", "Energies are from the Fermi level, and states are counted down to −12 eV, or −17 for Zr 4d, Ta 5d and B 2p. A shell may have gaps between its marks, so its centre is a mean and needn't be a level. Weight in a distant band can pull a mark far out, and the centre too.", "Densities of states are of both spins, and are converged to about 5%, except beside narrow peaks and in dips. Those at the Fermi level are averaged over about 0.1 eV, so beside a steep edge they take in its tail.", "The rest of the states lies in shells that aren't named, such as most elements' outer s, or in no orbital, as between the atoms. Most metals' empty p shells aren't projected on, so their neighbours' counts and shares take in part of that weight.", "These states are calculated without spin–orbit coupling, which would split Ta 5d."], "values": {"filled_shells": {"Zr 4d": {"electrons_per_atom": 2.8, "centre_eV": -2.6, "lower_mark_eV": -5.3, "upper_mark_eV": -0.7}, "Ta 5d": {"electrons_per_atom": 3.7, "centre_eV": -2.9, "lower_mark_eV": -4.8, "upper_mark_eV": -1.0}, "Ru 4d": {"electrons_per_atom": 7.3, "centre_eV": -2.7, "lower_mark_eV": -5.1, "upper_mark_eV": -0.8}, "B 2p": {"electrons_per_atom": 2.4, "centre_eV": -4.0, "lower_mark_eV": -5.8, "upper_mark_eV": -1.2}}, "states_at_the_fermi_level_per_eV_per_atom": 0.26, "mean_states_per_eV_per_atom_in_ranges_from_the_fermi_level": {"−1.5 to 0 eV": 0.88, "−0.3 to 0 eV": 0.49, "0 to 0.3 eV": 0.19, "0 to 1.5 eV": 0.31}, "shares_at_the_fermi_level_percent": {"Ru 4d": 47, "Zr 4d": 16, "B 2p": 8, "Ta 5d": 7, "the rest": 21}, "states_at_the_fermi_level_per_eV_per_atom_of_its_element": {"Zr 4d": 0.22, "Ta 5d": 0.19, "Ru 4d": 0.25, "B 2p": 0.11}}, "structure": {"cell": {"a": 9.447, "c": 3.093}, "sites": [["Zr", "4g", 0.1756, 0.6756, 0], ["Ta", "2a", 0, 0, 0], ["Ru", "2c", 0, 0.5, 0.5], ["Ru", "8j", 0.0706, 0.218, 0.5], ["B", "4g", 0.379, 0.879, 0]], "relaxed_in": "r²SCAN", "starting_structure": "a calculated one from the Alexandria database"}, "ground_state": {"method": "r²SCAN", "program": "our DFT code", "energy_above_hull_meV_per_atom": 0, "magnetic_order": "none"}, "notes_on_the_results": {"notes": ["Within 1.5 eV of the Fermi level the density of states, per eV and atom and averaged over about 0.1 eV, is highest (1.27) at −1.30 eV. Within 1.5 eV of the Fermi level it is lowest (0.12) at +0.75 eV."]}, "run_times": {"this_property": ["Our DFT code, r²SCAN single point with density of states (20 atoms, 176 k-points, 1,029-point k-mesh for the density of states): 41 s on 16 vCPUs (AMD EPYC)."]}}